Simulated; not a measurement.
{"formula": "In", "space_group": "Fddd", "property": "Bader charges", "method": {"name": "r²SCAN, with Bader's analysis of the density", "program": "our DFT code", "known_error": "In our tests on over 100 crystals, our DFT code's and VASP's mean charges of an element differed by 0.01 e in the median, and by about 0.3 e at most, in perchlorates, where our DFT code's match a calculation with all the electrons."}, "notes": ["A Bader charge is not an oxidation state: in a salt it's usually smaller, and in an alloy it also counts how the atoms share the space.", "Our own script averages the atoms' charges, and gives any maximum of the density on a bond between two like atoms of a non-metal or metalloid to those atoms.", "Electrons between the atoms, as in an electride, count as an atom's unless the density has a maximum there."], "values": {"mean_charges_e": {"In": 0.0}, "mean_basin_volumes_Å3": {"In": 26.4}}, "structure": {"origin_choice": 2, "cell": {"a": 3.219, "b": 5.804, "c": 11.287}, "sites": [["In", "8a", 0.125, 0.125, 0.125]], "relaxed_in": "r²SCAN", "starting_structure": "a calculated one from the Alexandria database"}, "ground_state": {"method": "r²SCAN", "program": "our DFT code", "energy_above_hull_meV_per_atom": 0, "magnetic_order": "none"}, "run_times": {"this_property": ["Our DFT code, r²SCAN single point with Bader charges (2 atoms, 4,000 k-points): 18 s on 16 vCPUs (AMD EPYC)."]}}